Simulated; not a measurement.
{"formula": "MgCrSi2O6", "space_group": "Pbca", "property": "orbital make-up of the electronic states", "method": {"name": "r²SCAN+U (U = 1 eV on Cr), with Löwdin's projections of the states", "program": "our DFT code", "known_error": "In our tests on eleven compounds of Cr to Ni, VASP's U, which acts on other orbitals than our DFT code's, gave the d states 1 to 9 points more of the valence edge, in one made the lowest empty state another band's, and moved the d states' centre up by up to 0.4 eV and the anion's p down by up to 0.6 in the five where those were compared, while another choice of orbitals often changes a share by 10 to 60% of itself."}, "notes": ["Our DFT code projects the states on free atoms' orbitals, made orthogonal by Löwdin's method, and our own script averages over energy, so counts and shares are approximate.", "A shell's centre is the mean energy of the middle 80% of its filled states, over all its element's atoms, and its marks are the means around their 10% and 90% points. Its count includes its share of the bonds, so a formally empty shell has one too.", "What a shell has below the lowest energy that is counted, as in the 2s bands of N, O and F, is left out, so its count can be short.", "Energies are from the valence-band top, and states are counted down to −12 eV. A shell may have gaps between its marks, so its centre is a mean and needn't be a level. Weight in a distant band can pull a mark far out, and the centre too.", "The U lowers the filled states of the shell that it acts on and raises the empty ones, so these figures depend on its size.", "The shares of the highest filled and the lowest empty state are means over any states that are degenerate with them. Those within 0.3 eV can differ, since a flatter band nearby can outweigh that state.", "The rest of the states lies in shells that aren't named, such as most elements' outer s, or in no orbital, as between the atoms. Most metals' empty p shells aren't projected on, so their neighbours' counts and shares take in part of that weight.", "The remaining notes are on the crystal's structure and ground state.", "In our tests on oxides, the gap in r²SCAN with a U missed measured ones by 0.5 eV on average, and was about as often too wide as too narrow.", "r²SCAN+U can choose the wrong magnetic order, or give one to a crystal that really has none."], "caution": "The crystal's structure or ground state is in some doubt; see the notes after the results.", "structure": {"cell": {"a": 5.284, "b": 18.357, "c": 8.949}, "sites": [["Mg", "8c", 0.1086, 0.1256, 0.1538], ["Cr", "8c", 0.1181, 0.1241, 0.5177], ["Si", "8c", 0.0766, 0.7263, 0.6638], ["Si", "8c", 0.2291, 0.0228, 0.8391], ["O", "8c", 0.0712, 0.6866, 0.172], ["O", "8c", 0.0691, 0.6882, 0.5028], ["O", "8c", 0.0513, 0.549, 0.7197], ["O", "8c", 0.1469, 0.1937, 0.7252], ["O", "8c", 0.2073, 0.5647, 0.9922], ["O", "8c", 0.2259, 0.5658, 0.3412]], "relaxed_in": "r²SCAN+U (U = 1 eV on Cr)", "starting_structure": "a calculated one from the Materials Project"}, "values": {"filled_shells": {"Cr 3d": {"electrons_per_atom": 4.4, "centre_eV": -1.57, "lower_mark_eV": -5.5, "upper_mark_eV": 0.0}, "Si 3p": {"electrons_per_atom": 0.9, "centre_eV": -7.17, "lower_mark_eV": -9.6, "upper_mark_eV": -4.7}, "O 2p": {"electrons_per_atom": 5.2, "centre_eV": -5.41, "lower_mark_eV": -8.6, "upper_mark_eV": -3.5}}, "shares_within_0.3_eV_of_the_valence_band_top_percent": {"Cr 3d": 78, "O 2p": 15, "Si 3p": 1, "the rest": 6}, "shares_within_0.3_eV_of_the_conduction_band_bottom_percent": {"Cr 3d": 72, "O 2p": 14, "Si 3p": 3, "the rest": 12}, "shares_of_the_highest_filled_state_percent": {"Cr 3d": 78, "O 2p": 16, "Si 3p": 1, "the rest": 6}, "shares_of_the_lowest_empty_state_percent": {"Cr 3d": 71, "O 2p": 13, "Si 3p": 3, "the rest": 13}}, "ground_state": {"method": "r²SCAN+U", "program": "our DFT code", "energy_above_hull_meV_per_atom": 38, "magnetic_order": "antiferromagnetic"}, "notes_on_the_results": {"notes": ["The remaining notes are on the crystal's structure and ground state.", "The lowest calculated mixture of competing phases rests on the fitted energy of Cr, with which that metal's compounds are usually off by 0.1 eV for each of its atoms, and seldom by over 0.3. Alloys and other metal-rich compounds of Cr are left out in r²SCAN+U, and one of them might lower the mixture.", "The electrons with a U may settle in several states, and this is the lowest that a search found in this cell."]}, "run_times": {"this_property": ["Our DFT code, r²SCAN+U single point with density of states (80 atoms, 45 k-points, 231-point k-mesh for the density of states, spin-polarised): 25 min on 16 vCPUs (Intel Xeon)."]}}